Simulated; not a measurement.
{"formula": "Al2O3", "space_group": "Pbcn", "property": "lattice thermal conductivity", "of": {"temperature_K": 600}, "method": {"name": "the phonons' Boltzmann equation with three-phonon, four-phonon and isotope scattering, and wave-like tunnelling between branches, on forces from r²SCAN", "program": "The DFT code, phono3py 4.13 and FourPhonon 1.3, with our own scripts for the force constants", "known_error": "In our test of r²SCAN near 300 K on 44 crystals that are bonded in three dimensions, it lay typically 13% above single crystals' measured values and 50% above polycrystals', and one in ten was off by a factor of 2."}, "notes": ["The conductivity is a mean over directions, for the perfect lattice as it is at 0 K, whether or not that survives to this temperature.", "The force constants were fitted to the forces in 70 randomly displaced supercells, with Born charges found by perturbation theory with r²SCAN.", "The strongest bonds set the cubic forces' share, which says little of a loosely held atom.", "The carriers' medians are weighted by the heat that each mode carries, and that of the free path needn't be the product of the other two. These medians follow whichever modes still carry the heat, so more scattering can raise them.", "Branches are counted from the lowest at each wavevector.", "The phonons' mesh has 315 wavevectors, and a listed mode's share of the heat is that of all its equivalent wavevectors together. The modes nearest Γ also stand for the longer waves that the mesh misses, so their shares, and those of the lowest frequencies, depend on the mesh.", "Tunnelling between branches is in the conductivity, and is left out of the shares of the heat and of the medians.", "The grains' walls are taken to scatter every phonon. The values by axis within one grain have the bulk crystal's tunnelling.", "An element's sites are numbered in the order in which the structure lists them.", "Wavevectors q are in the reciprocal axes of the conventional cell.", "The remaining notes are on the crystal's structure and ground state.", "The gap in r²SCAN is typically 20 to 30% too narrow, by our tests."], "structure": {"cell": {"a": 7.018, "b": 4.798, "c": 4.939}, "sites": [["Al", "8d", 0.1093, 0.2479, 0.031], ["O", "4c", 0, 0.9501, 0.25], ["O", "8d", 0.1541, 0.393, 0.3981]], "relaxed_in": "r²SCAN", "starting_structure": "a calculated one from the Materials Project"}, "values": {"conductivity_W_per_m_K": 9.8, "conductivity_by_axis_W_per_m_K": {"a": 9.2, "b": 11, "c": 9.4}, "isotopically_pure_conductivity_W_per_m_K": 9.9, "conductivity_in_100_nm_grains_W_per_m_K": 8.3, "conductivity_by_axis_within_one_100_nm_grain_W_per_m_K": {"a": 7.8, "b": 9.1, "c": 8.1}, "frequency_below_which_heat_is_carried_in_100_nm_grains_cm-1": {"50%": 197, "90%": 481}, "percent_of_heat_by_the_lowest_three_branches_in_100_nm_grains": 56, "lattice_thermal_diffusivity_mm2_per_s": 2.2, "isochoric_heat_capacity_MJ_per_m3_K": 4.4, "heat_carriers": {"median_free_path_nm": 10, "median_speed_km_per_s": 5.7, "median_lifetime_ps": 1.6, "percent_of_heat_capacity_that_carries_half_the_heat": 1.2}, "frequency_below_which_heat_is_carried_cm-1": {"50%": 170, "90%": 455}, "percent_of_heat_by_frequency_cm-1": {"0 to 100": 23, "100 to 200": 35, "200 to 300": 18, "300 to 400": 8, "400 to 500": 8, "500 to 600": 4, "over 600": 3}, "percent_of_heat_by_branch": {"1": 18, "2": 24, "3": 21, "4": 4, "5": 5, "6": 2, "7 to 60": 26}, "modes_that_carry_the_most_heat": [{"branch": 3, "at": "q = (0, 1/9, 0)", "equivalent_wavevectors": 2, "frequency_cm-1": 87, "speed_km_per_s": 11, "lifetime_ps": 10, "percent_of_heat": 3.6}, {"branch": 2, "at": "q = (0, 1/9, 1/7)", "equivalent_wavevectors": 4, "frequency_cm-1": 86, "speed_km_per_s": 6.9, "lifetime_ps": 8.5, "percent_of_heat": 2.4}, {"branch": 3, "at": "q = (1/5, 1/9, 0)", "equivalent_wavevectors": 4, "frequency_cm-1": 134, "speed_km_per_s": 11, "lifetime_ps": 3.5, "percent_of_heat": 2.4}, {"branch": 2, "at": "q = (1/5, 1/9, 1/7)", "equivalent_wavevectors": 8, "frequency_cm-1": 105, "speed_km_per_s": 6.5, "lifetime_ps": 4.9, "percent_of_heat": 2.2}, {"branch": 2, "at": "q = (0, 0, 1/7)", "equivalent_wavevectors": 2, "frequency_cm-1": 60, "speed_km_per_s": 6.1, "lifetime_ps": 16, "percent_of_heat": 2.2}, {"branch": 1, "at": "q = (1/5, 0, 0)", "equivalent_wavevectors": 2, "frequency_cm-1": 59, "speed_km_per_s": 6.1, "lifetime_ps": 16, "percent_of_heat": 2.2}, {"branch": 3, "at": "q = (1/5, 1/9, 1/7)", "equivalent_wavevectors": 8, "frequency_cm-1": 164, "speed_km_per_s": 9.9, "lifetime_ps": 2.0, "percent_of_heat": 2.1}, {"branch": 3, "at": "q = (1/5, 0, 1/7)", "equivalent_wavevectors": 4, "frequency_cm-1": 143, "speed_km_per_s": 10, "lifetime_ps": 3.2, "percent_of_heat": 2.0}], "heat_capacity_weighted_anharmonic_linewidth_percent_of_frequency": 2.1, "cubic_forces_at_classical_thermal_displacements_percent_of_harmonic": 15, "four_phonon_percent_of_heat_carrying_phonons_scattering": 7, "tunnelling_percent_of_conductivity": 15}, "ground_state": {"method": "r²SCAN", "program": "dft", "energy_above_hull_meV_per_atom": 101, "magnetic_order": "none"}, "notes_on_the_results": {"notes": ["The conductivity would be 7% higher without four-phonon scattering, and unchanged in the relaxation-time approximation.", "Our own correction for the longest sound waves, which phono3py's mesh samples poorly, gives 11% of the conductivity.", "Tunnelling isn't calculated again for the mean values without four-phonon scattering, with one isotope of each element and in grains, but is held at 1.5 W/(m K).", "By the fitted force constants, the lowest optical mode at Γ is 214 cm⁻¹, moving the atoms mostly along c, with 50% of its kinetic energy on Al and 50% on O (29% on O1 and 22% on O2); and the lowest mode of the waves that double the cell, at q = (1/2, 0, 0), is 140 cm⁻¹, moving the atoms mostly along c, with 54% of its kinetic energy on Al and 46% on O (28% on O2 and 18% on O1).", "A separate calculation of its harmonic spectrum, by frozen waves, found no imaginary mode at its own wavevectors.", "The remaining notes are on the crystal's structure and ground state.", "The crystal lies 101 meV per atom above another structure of this formula, a measured one (COD 2300448) in space group R-3c."]}, "run_times": {"this_property": ["Drawing of randomly displaced supercells: 3 s on 4 vCPUs (AMD EPYC).", "r²SCAN single point, 22 runs: from 9 s (80 atoms, 4 k-points) to 24 s (60 atoms, 2×2×2 k-mesh) on 4 vCPUs, summing to 6.4 min.", "r²SCAN single point, 52 runs: from 5 s (100 atoms, 4 k-points) to 19 s (100 atoms, 2×2×2 k-mesh) on 16 vCPUs, summing to 9.3 min.", "r²SCAN DFPT permittivity and Born charges with their ground state (20 atoms, 72 k-points, further k-points of its own for the field's response): 12 s on 4 vCPUs (AMD EPYC 9R45).", "phono3py and FourPhonon, phonon Boltzmann transport with three-phonon scattering and randomly sampled four-phonon processes, after a fit of force constants to given forces (20 atoms, 315 three-phonon q-points): 5.0 min on 16 vCPUs (Intel Xeon).", "Together these used 4.2 vCPU-hours."]}}